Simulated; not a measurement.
{"formula": "Sr2InTiS5", "space_group": "Cmc2_1", "property": "relaxed structure and formation energy", "method": {"name": "r²SCAN", "program": "dft", "known_error": "On compounds other than oxides and halides in our tests, it missed measured formation enthalpies by 0.06 eV per atom and volumes by 1.6% on average. Its competing phases and elements may have used any of our builds. Put on one zero, their energies agreed within 0.13 meV per atom in nine of ten, but about one magnetic run in fifty ended in another state."}, "notes": ["The hull is built from a list of measured and predicted phases of these elements, in the same method. Most of those were relaxed by a learned potential and then loosely by DFT, which in a few left the potential's cell as it was.", "In our tests the cohesive energies of 22 transition metals missed by 0.4 eV per atom on average, and a compound carries its elements' errors in proportion.", "A label such as Sr1 counts that element's sites, in the structure's order.", "Our list of phases has no other structure of this formula, so none was compared.", "r²SCAN can choose the wrong magnetic order, or give one to a crystal that really has none."], "caution": "Some of these results are doubtful; see the notes after them.", "structure": {"cell": {"a": 3.955, "b": 17.092, "c": 12.392}, "sites": [["Sr", "4a", 0, 0.1154, 0], ["Sr", "4a", 0, 0.1392, 0.3812], ["In", "4a", 0, 0.4486, 0.2376], ["Ti", "4a", 0, 0.2192, 0.663], ["S", "4a", 0, 0.0578, 0.6225], ["S", "4a", 0, 0.2858, 0.0358], ["S", "4a", 0, 0.3076, 0.3033], ["S", "4a", 0, 0.3562, 0.683], ["S", "4a", 0, 0.4938, 0.9131]], "relaxed_in": "r²SCAN", "before_relaxation": {"source": "a calculated one from the Alexandria database", "space_group": "Cmc2_1", "cell": {"a": 3.936, "b": 17.189, "c": 12.502}, "sites": [["Sr", "4a", 0, 0.1146, 0], ["Sr", "4a", 0, 0.1387, 0.3759], ["In", "4a", 0, 0.4476, 0.234], ["Ti", "4a", 0, 0.2202, 0.6572], ["S", "4a", 0, 0.059, 0.6167], ["S", "4a", 0, 0.2852, 0.0303], ["S", "4a", 0, 0.3055, 0.2951], ["S", "4a", 0, 0.3572, 0.6804], ["S", "4a", 0, 0.495, 0.9096]]}}, "values": {"formation_energy_eV_per_atom": -1.721, "energy_above_hull_meV_per_atom": 58, "cohesive_energy_eV_per_atom": 4.55, "band_gap_eV": 0.76, "gap_is_direct": false, "least_direct_gap_eV": 0.77, "density_g_per_cm3": 3.95, "volume_Å3_per_atom": 23.27, "magnetic_order": "antiferromagnetic", "kind_of_order_is_decided_in_this_method": true, "net_moment_μB_per_formula_unit": 0.0, "dimensions_of_bonding": 3, "is_polar": true, "nearest_neighbours_Å": {"Ti–S": 2.35, "In–S": 2.39, "Sr–S": 2.95}, "neighbours": {"Sr1": "8 S at 2.95 to 3.40 Å", "Sr2": "8 S (5 at 3.04, 2 at 3.15 and 1 at 3.30 Å)", "In": "4 S (1 at 2.39, 2 at 2.44 and 1 at 2.54 Å) [InS₄, with angles of 96, 98, 108 and 123°]", "Ti": "6 S at 2.35 to 2.80 Å [TiS₆ octahedron, uneven bonds, angles 80 to 103°]", "S1": "2 In at 2.44 Å (108° apart), 1 Ti at 2.80 Å and 2 Sr at 3.30 and 3.33 Å", "S2": "2 Ti at 2.53 Å (103° apart) and 3 Sr (1 at 2.95 and 2 at 3.04 Å)", "S3": "1 In at 2.54 Å, 2 Ti at 2.67 Å and 3 Sr (1 at 3.04 and 2 at 3.40 Å)", "S4": "1 Ti at 2.35 Å and 4 Sr (2 at 3.05 and 2 at 3.15 Å)", "S5": "1 In at 2.39 Å and 4 Sr (2 at 3.04 and 2 at 3.06 Å)"}, "shortest_distances_of_other_pairs_Å": {"In–Ti": 3.6, "Sr–Ti": 3.75, "Sr–Sr": 3.96, "In–In": 3.96, "Ti–Ti": 3.96, "Sr–In": 3.96}, "lowest_mixture_of_other_formulas": [{"formula": "SrIn2S4", "space_group": "Fddd", "share_of_atoms": 0.389, "formation_energy_eV_per_atom": -1.293, "structure_is_from": "the Materials Project"}, {"formula": "SrS", "space_group": "Fm-3m", "share_of_atoms": 0.333, "formation_energy_eV_per_atom": -2.464, "structure_is_from": "the Materials Project"}, {"formula": "Ti2S3", "space_group": "Cc", "share_of_atoms": 0.278, "formation_energy_eV_per_atom": -1.641, "structure_is_by_analogy": true}], "energy_above_that_mixture_meV_per_atom": 58}, "notes_on_the_results": {"notes": ["DFT reaches this structure both by itself and after a learned potential has taken the relaxation's first steps. No distortion of lower symmetry was looked for, except any that an order of spins or orbitals brings, so the crystal may be unstable against one.", "Through its 8 S, Sr1 shares faces with 3 Sr, edges with 3 Sr, 2 In and 3 Ti, and corners with 4 Sr, 2 In and 3 Ti. Through its 8 S, Sr2 shares faces with 3 Sr and 1 Ti, edges with 3 Sr and 2 Ti, and corners with 4 Sr, 5 In and 2 Ti. Through its 4 S, In shares edges with 2 Sr and 2 Ti, and corners with 7 Sr and 2 In (In–S–In 108°). Through its 6 S, Ti shares a face with 1 Sr, edges with 5 Sr, 2 In and 2 Ti, and corners with 5 Sr.", "The formation energy is relative to fcc Sr (ferromagnetic in r²SCAN, unlike the real metal; the moments lower that metal by about 8 meV per Sr atom), tetragonal In, ω-Ti (lower in r²SCAN than its usual form) and orthorhombic S₈.", "The band gap is indirect, from a point near k = (0.31, 0.93, 0.47) to a point near k = (0.4, 1, 0). At their nearest, the two edges' k-points lie 0.28 Å⁻¹ apart. The least direct gap lies at a point near k = (0.36, 0.93, 0.07). Here k is in the reciprocal axes of the conventional cell.", "Without a U, the gap in r²SCAN of a compound with moments on an open d shell can be several times too narrow."]}, "run_times": {"relaxation_and_ground_state": ["The learned potential PET-MAD, first guess at the structure, which DFT may not use (18 atoms): 22 s on 4 vCPUs (AMD EPYC).", "r²SCAN single point, 3 runs (18 atoms): from 20 s (81 k-points, light settings) to 42 s (24 k-points, spin-polarised) on 4 vCPUs (AMD EPYC), summing to 99 s.", "r²SCAN single point, 15 runs (spin-polarised): from 16 s (18 atoms, 80 k-points, light settings) to 84 s (72 atoms, 24 k-points, light settings) on 16 vCPUs (AMD EPYC), summing to 6.9 min.", "r²SCAN relaxation, 2 runs (18 atoms, spin-polarised): 20 s (24 k-points, 5 steps) and 52 s (81 k-points, 8 steps) on 16 vCPUs (AMD EPYC).", "r²SCAN single point with band energies, 2 runs (18 atoms, 120 k-points, spin-polarised): 43 s (bands at 53 k-points) and 77 s (bands at 153 k-points) on 16 vCPUs (AMD EPYC).", "Together these used 2.8 vCPU-hours."]}}